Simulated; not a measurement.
{"formula": "La2Ni2O5", "space_group": "P4_2/m", "property": "phonon spectrum", "method": {"name": "harmonic phonons by finite displacements in r²SCAN+U", "program": "The DFT code for the forces and phonopy 4.13 for the interpolation, with our own scripts for the force constants and sums", "known_error": "In our tests of r²SCAN on insulators without moments, the highest optical frequency at Γ, without any longitudinal shift, was typically 1.3% from the measured one (91 crystals) and the entropy at 298 K 1.2% (62), with nine in ten within about 6 and 4%, but one soft polar mode was 30% too low."}, "notes": ["The force constants are from frozen waves at 6 distinct wavevectors, on a superlattice that is at least 10 Å across.", "The LO–TO splitting is from Born charges and ε∞ found by perturbation theory with r²SCAN+U.", "The optical frequencies at Γ are without the shift of the longitudinal modes.", "The sums over the modes are given whether or not the crystal survives to each temperature, and leave out anharmonicity and thermal expansion.", "An instability between the calculated wavevectors could be missed, as could a weak one to a uniform strain.", "The Debye temperature is that of a Debye spectrum with the same mean frequency, and can lie far from the usual one, which rests on the sound waves.", "The dispersion's lines are in the reciprocal axes of the conventional cell, and run from Γ up to the wave that doubles the primitive cell. A point with * is interpolated, which is least sure for the lowest branches, and can make a real mode imaginary. At ζ = 0 the longitudinal modes have their shift for that direction.", "The remaining notes are on the crystal's structure and ground state.", "In a compound of low-spin Fe, Co or Ni without moments, the gap in r²SCAN+U can be too wide as well as too narrow."], "caution": "The crystal's structure or ground state is in some doubt; see the notes after the results.", "values": {"has_imaginary_modes": false, "highest_frequency_cm-1": 606, "optical_frequencies_at_gamma_cm-1": [101, 108, 108, 121, 123, 123, 138, 163, 163, 165, 179, 179, 202, 206, 206, 228, 228, 248, 251, 251, 308, 308, 312, 320, 327, 347, 347, 378, 378, 380, 407, 417, 420, 420, 420, 466, 467, 467, 473, 491, 491, 502, 502, 502, 511, 512, 525, 565, 565, 570, 603], "highest_longitudinal_frequency_at_gamma_cm-1": 606, "frequencies_at_zone_boundary_cm-1": {"X": [64, 69, 70, 72, 109, 123, 125, 126, 146, 150, 154, 160, 161, 162, 176, 198, 206, 212, 227, 230, 247, 252, 259, 287, 306, 311, 317, 340, 340, 351, 376, 378, 405, 414, 419, 420, 436, 440, 447, 458, 468, 474, 491, 496, 500, 510, 522, 523, 536, 559, 559, 578, 580, 582], "Z": [69, 69, 95, 95, 120, 120, 130, 130, 141, 141, 172, 172, 187, 187, 190, 190, 204, 204, 216, 216, 242, 242, 261, 261, 331, 331, 351, 351, 356, 356, 387, 387, 433, 433, 441, 441, 448, 448, 457, 457, 460, 460, 488, 488, 503, 503, 512, 512, 514, 514, 522, 522, 603, 603], "A": [77, 77, 100, 100, 113, 113, 118, 118, 168, 168, 182, 182, 184, 184, 188, 188, 197, 197, 215, 215, 246, 246, 262, 262, 324, 324, 338, 338, 368, 368, 392, 392, 420, 420, 428, 428, 450, 450, 456, 456, 456, 456, 495, 495, 509, 509, 521, 521, 528, 528, 542, 542, 561, 561], "R": [77, 90, 96, 102, 106, 107, 120, 134, 159, 163, 165, 174, 179, 183, 191, 193, 203, 205, 214, 214, 246, 249, 259, 261, 309, 322, 349, 360, 370, 374, 384, 389, 403, 427, 442, 442, 446, 453, 453, 458, 458, 460, 495, 496, 499, 505, 507, 509, 517, 519, 538, 554, 573, 582], "M": [79, 83, 83, 91, 97, 104, 117, 117, 153, 154, 154, 166, 166, 178, 179, 195, 201, 207, 207, 244, 251, 252, 252, 296, 301, 301, 314, 336, 349, 349, 361, 390, 390, 399, 407, 420, 441, 441, 448, 448, 462, 480, 500, 500, 507, 513, 522, 539, 543, 543, 569, 570, 576, 576]}, "dispersion_cm-1": {"(ζ, 0, 0)": {"ζ = 0": [0, 0, 0, 101, 108, 108, 121, 123, 130, 138, 163, 165, 179, 179, 197, 202, 206, 206, 227, 228, 248, 251, 254, 308, 308, 312, 320, 327, 347, 347, 378, 380, 407, 417, 420, 420, 420, 428, 466, 467, 473, 491, 491, 501, 502, 502, 511, 512, 525, 538, 565, 570, 583, 603], "ζ = 1/4*": [34, 39, 71, 93, 94, 115, 117, 124, 142, 145, 160, 163, 170, 174, 186, 200, 206, 209, 227, 229, 247, 252, 256, 296, 307, 312, 319, 333, 344, 351, 377, 379, 405, 413, 420, 421, 430, 433, 452, 470, 471, 478, 491, 496, 498, 511, 519, 521, 527, 548, 562, 570, 582, 596], "ζ = 1/2": [64, 69, 70, 72, 109, 123, 125, 126, 146, 150, 154, 160, 161, 162, 176, 198, 206, 212, 227, 230, 247, 252, 259, 287, 306, 311, 317, 340, 340, 351, 376, 378, 405, 414, 419, 420, 436, 440, 447, 458, 468, 474, 491, 496, 500, 510, 522, 523, 536, 559, 559, 578, 580, 582]}, "(ζ, ζ, 0)": {"ζ = 0": [0, 0, 0, 101, 108, 108, 121, 123, 130, 138, 163, 165, 179, 179, 197, 202, 206, 206, 227, 228, 248, 251, 254, 308, 308, 312, 320, 327, 347, 347, 378, 380, 407, 417, 420, 420, 420, 428, 466, 467, 473, 491, 491, 501, 502, 502, 511, 512, 525, 538, 565, 570, 583, 603], "ζ = 1/4*": [49, 49, 88, 95, 98, 111, 113, 123, 143, 148, 153, 165, 170, 172, 182, 198, 206, 210, 217, 237, 247, 253, 256, 292, 305, 310, 317, 335, 346, 349, 372, 386, 402, 412, 419, 422, 430, 433, 448, 457, 467, 480, 495, 496, 509, 510, 518, 523, 535, 540, 566, 574, 580, 590], "ζ = 1/2": [79, 83, 83, 91, 97, 104, 117, 117, 153, 154, 154, 166, 166, 178, 179, 195, 201, 207, 207, 244, 251, 252, 252, 296, 301, 301, 314, 336, 349, 349, 361, 390, 390, 399, 407, 420, 441, 441, 448, 448, 462, 480, 500, 500, 507, 513, 522, 539, 543, 543, 569, 570, 576, 576]}, "(0, 0, ζ)": {"ζ = 0": [0, 0, 0, 101, 108, 108, 121, 123, 123, 157, 163, 163, 165, 179, 179, 202, 206, 206, 227, 228, 248, 251, 251, 308, 308, 320, 327, 347, 347, 352, 378, 378, 384, 407, 420, 420, 420, 421, 466, 467, 467, 473, 491, 491, 502, 502, 502, 511, 525, 565, 565, 570, 603, 606], "ζ = 1/4*": [43, 43, 95, 101, 101, 113, 121, 128, 128, 156, 164, 164, 175, 176, 194, 203, 219, 219, 221, 223, 226, 226, 240, 306, 319, 319, 338, 362, 362, 366, 375, 375, 390, 420, 426, 426, 431, 448, 454, 462, 462, 479, 490, 490, 496, 498, 503, 503, 518, 549, 549, 558, 601, 605], "ζ = 1/2": [69, 69, 95, 95, 120, 120, 130, 130, 141, 141, 172, 172, 187, 187, 190, 190, 204, 204, 216, 216, 242, 242, 261, 261, 331, 331, 351, 351, 356, 356, 387, 387, 433, 433, 441, 441, 448, 448, 457, 457, 460, 460, 488, 488, 503, 503, 512, 512, 514, 514, 522, 522, 603, 603]}}, "density_of_states": {"bin_width_cm-1": 40, "percent_of_modes": [0, 3, 9, 7, 10, 9, 5, 5, 5, 7, 9, 9, 10, 7, 5, 0]}, "mean_frequency_cm-1": 326, "mean_frequency_by_element_cm-1": {"La": 143, "Ni": 267, "O": 422}, "debye_temperature_of_the_mean_frequency_K": 625, "widest_gap_cm-1": 0, "zero_point_energy_meV_per_atom": 60.6, "vibrational_free_energy_meV_per_atom": {"50 K": 60, "100 K": 59, "200 K": 49, "298 K": 32, "600 K": -58, "1000 K": -233}, "vibrational_entropy_J_per_K_mol_atoms": {"50 K": 1.3, "100 K": 4.9, "200 K": 13.2, "298 K": 20.4, "600 K": 35.7, "1000 K": 48.0}, "isochoric_heat_capacity_J_per_K_mol_atoms": {"50 K": 2.9, "100 K": 8.1, "200 K": 16.0, "298 K": 19.9, "600 K": 23.5, "1000 K": 24.4}, "isochoric_specific_heat_at_298_K_J_per_g_K": 0.376, "mean_on_site_force_constant_N_per_m": {"La": 203, "Ni": 302, "O": 180}, "rms_displacement_along_one_axis_at_298_K_Å": {"La": 0.067, "Ni": 0.063, "O": 0.075}, "rms_displacement_along_one_axis_at_0_K_Å": {"La": 0.032, "Ni": 0.037, "O": 0.054}, "rms_displacement_by_axis_at_298_K_Å": {"La": {"c": 0.067, "perpendicular to c": 0.067}, "Ni": {"c": 0.058, "perpendicular to c": 0.066}, "O": {"c": 0.069, "perpendicular to c": 0.079}}}, "structure": {"cell": {"a": 6.631, "c": 5.386}, "sites": [["La", "4j", 0.1089, 0.27, 0], ["Ni", "4j", 0.4124, 0.6734, 0], ["O", "2e", 0, 0, 0.25], ["O", "8k", 0.2233, 0.5879, 0.2443]], "relaxed_in": "r²SCAN+U (U = 2.4 eV on Ni)", "starting_structure": "a guess, made by putting other elements into another crystal's structure, and relaxing or resizing it with learned potentials"}, "ground_state": {"method": "r²SCAN+U", "program": "dft", "energy_above_hull_meV_per_atom": 148, "magnetic_order": "none"}, "notes_on_the_results": {"notes": ["The zone's boundary is listed only where a wave doubles the cell. The softest mode there has 86% of its kinetic energy on La, and moves the atoms mostly along c.", "The spectrum has no gap wider than 6 cm⁻¹.", "The remaining notes are on the crystal's structure and ground state.", "Another structure of this formula, one from the Materials Project in space group Ima2, lies 72 meV per atom below the crystal.", "Another structure of this formula, one from the Materials Project in space group C2/c, lies 56 meV per atom below the crystal."]}, "run_times": {"this_property": ["r²SCAN+U single point (18 atoms, 128 k-points): 14 s on 4 vCPUs (AMD EPYC).", "r²SCAN+U single point, 68 runs: from 11 s (18 atoms, 128 k-points) to 83 s (36 atoms, 64 k-points) on 16 vCPUs, summing to 33 min.", "r²SCAN+U DFPT permittivity and Born charges with their ground state (18 atoms, 72 k-points, further k-points of its own for the field's response): 21 s on 16 vCPUs (AMD EPYC).", "phonopy, phonon spectrum and thermal properties from given force constants (18 atoms): 3 s on 4 vCPUs (AMD EPYC).", "phonopy, phonon density of states from given force constants (18 atoms): 2 s on 4 vCPUs (AMD EPYC).", "phonopy, phonon dispersion from given force constants (18 atoms): 2 s on 4 vCPUs (AMD EPYC).", "Together these used 8.9 vCPU-hours."]}}